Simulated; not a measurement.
{"film": "amorphous In–Ga–Zn oxide (In:Ga:Zn = 5:1:3)", "defect": "one added H", "method": "Plane-wave PAW DFT in VASP 6.6.1, with the potentials In_d, Ga_d_GW, Zn, O and H, at 450 eV, in a periodic amorphous cell of about 72 metal atoms, made self-consistent at the one k-point (¼, ¼, ¼). Each run begins with a rough one in PBEsol, which in a charged cell gives a BRMIX warning, as it starts from neutral atoms. Every run is a single point at a structure that r²SCAN relaxed in our DFT code, in a cell that a learned potential had quenched. A defect's structure is a minimum from a search about one site. It needn't be the lowest there, nor its charge the stable one. The cell has one defect for about 100 O, and a uniform background cancels any charge. Its O are matched to the perfect film's by the least movement, which also names any vacant site, and a distance from the defect is from the nearest of that site and its H. r²SCAN and LAK are meta-GGAs, and HSE06 is a screened hybrid. A quadrupole coupling, as NMR sees it, is C_Q = eQV_zz/h, where V_zz is the largest principal value in size of the electric field gradient at the nucleus, with the atoms at rest and no spin. η is that tensor's asymmetry, from 0 to 1, and near 1 the sign of C_Q means little. Q is 2.85783 for ²H, −25.58 for ¹⁷O, 772 for ¹¹⁵In, 107 for ⁷¹Ga and 122 for ⁶⁷Zn, in mb (Pyykkö, Mol. Phys. 116, 1328, 2018), the last good to 8%. The cores are frozen, so their polarisation is left out. The atoms described are any H, any hydroxyl's O, the nearest metal to any H on metal and, where electrons are trapped, the nearby metal or pair of metals whose spheres gain most s electrons in r²SCAN. Beside an H, those must also match the metals that hold the electrons in our DFT code. If that leaves no O or no metal, the most changed one is added, which is that within 4 Å whose 1s level the defect moves most, up or down. In, Ga and Zn count as bonded to O within 2.65, 2.35 and 2.5 Å, and to H within 2.45, 2.2 and 2.25, and H to O within 1.3.", "film's_making": "The film is modelled by 6 cubic, periodic and stoichiometric cells of 168 atoms, with no surface and no hydrogen of their own. A learned potential cooled each from a melt, at 10 K/ps from 1,900 to 700 K, at no pressure. 2 more of this film's cells were dropped for beginning to crystallise. r²SCAN relaxed the cells to zero pressure, though a cube keeps a shear stress of about 1 GPa, and aged them: it put a vacancy (neutral, and +2) or a proton at each O, or a hydride beside each metal atom, relaxed, undid that and relaxed again, and kept any form that was over 0.04 eV lower with no O–O or metal–metal bond. A wider search can still find lower ones. A sputtered or ALD film isn't made so, and its structure may differ.", "known_errors": "Against PySCF's r²SCAN with all electrons in 11 small molecules, the gradients at In, Ga and Zn were on average 10 to 12% too small with the usual potentials, and 2 to 4% with semicore ones, which free the next s and p shells. With either they were about 4% too small at O, and 3% too large at H. In four cells of amorphous InGaZnO₄, semicore potentials raised In's by 10%, Ga's by 9% and Zn's by 4%. No value here is corrected for that. In five defects' cells with the usual potentials, a cutoff of 600 eV or four k-points moved an element's in r²SCAN by under 1% on average. No larger cell was tried, and no second code has repeated a film.", "lab_check": "Against seven measured couplings of Zn, Ga and O in crystalline oxides and hydroxides, r²SCAN's median miss was 20%, which misses our bar of 15%, LAK's 20% and HSE06's 18%. r²SCAN's were 20 to 26% too small at three Ga, 43% at the one Zn, and up to 17% too large at three O. With semicore potentials, which we tried afterwards, its median miss was 18%. We found none at In or H, or in a film.", "series": "Quadrupole couplings: added H atoms in amorphous In–Ga–Zn oxide (In:Ga:Zn = 5:1:3)", "cell": {"name": "cell 4, site 101", "atoms_with_no_defect": "In40 Ga8 Zn24 O96", "side_Å": 13.02, "film's_density_g/cm³": 6.31}, "charge": "+1", "hydrogen_is": "a hydroxyl", "atoms_within_4_Å_of_the_defect_or_described_below,_by_their_numbers_in_this_cell,_xyz_in_Å": "H 168: 0.00 0.00 0.00; O 85: 0.43 0.77 0.47; O 101: -0.56 -1.42 -0.39; Zn 62: 0.56 -0.48 2.04; Ga 45: 0.17 -1.27 -2.20; In 21: -0.56 2.62 -0.08; In 29: -2.56 -0.57 -0.62; In 26: 2.41 0.99 -0.68; O 94: 1.64 -0.19 -2.21; O 142: -2.33 1.50 0.61; O 121: 2.95 -0.59 0.71; O 152: -1.45 -0.68 -2.73; O 146: 0.75 -2.40 2.17; In 13: -0.29 -3.31 0.52; O 114: 1.40 2.89 -1.04; O 117: -1.02 -0.11 3.24; Zn 59: -2.63 0.44 2.36; O 93: 1.62 0.80 3.10; O 147: -1.20 2.63 -2.12; O 95: -3.47 -0.99 1.22; Zn 69: -2.15 1.17 -3.02", "about_this_form": ["This form is a minimum in r²SCAN, but not in HSE06. Relaxing it in HSE06 in our DFT code led to another structure, with a move of 0.5 Å. All values here, HSE06's included, are at r²SCAN's structure."], "nuclei": [{"nucleus": "²H of atom 168", "is": "a hydroxyl's H", "neighbours_(and_how_many_O_each_metal_has)": "nearest O at 1.002 and 1.57 Å; its O has Zn at 2.01 Å (4 O), In at 2.17 Å (5 O), In at 2.30 Å (6 O)", "C_Q_MHz": {"r²SCAN": 0.189, "LAK": 0.185, "HSE06": 0.189}, "η": {"r²SCAN": 0.03, "LAK": 0.03, "HSE06": 0.04}}, {"nucleus": "¹⁷O of atom 85", "is": "a hydroxyl's O", "neighbours_(and_how_many_O_each_metal_has)": "Zn at 2.01 Å (4 O), In at 2.17 Å (5 O), In at 2.30 Å (6 O); H at 1.002 Å", "from_the_defect_Å": 1.0, "in_the_perfect_film": "Zn at 1.90 Å (5 O), In at 2.02 Å (5 O), In at 2.14 Å (6 O)", "moved_from_there_Å": 0.18, "in_the_perfect_film_in_r²SCAN": {"C_Q_MHz": 4.42, "η": 0.66}, "C_Q_MHz": {"r²SCAN": -3.89, "LAK": -4.25, "HSE06": -3.91}, "η": {"r²SCAN": 0.77, "LAK": 0.67, "HSE06": 0.76}}, {"nucleus": "⁶⁷Zn of atom 62", "is": "the most changed metal within 4 Å", "neighbours": "O at 1.93, 1.97, 2.01 and 2.02 Å; nearest metal In at 3.05 Å", "from_the_defect_Å": 2.17, "in_the_perfect_film": "O at 1.90, 1.99, 2.06, 2.13 and 2.42 Å; nearest metal In at 3.11 Å", "moved_from_there_Å": 0.32, "in_the_perfect_film_in_r²SCAN": {"C_Q_MHz": -26.0, "η": 0.57}, "C_Q_MHz": {"r²SCAN": -18.5, "LAK": -18.9, "HSE06": -19.1}, "η": {"r²SCAN": 0.39, "LAK": 0.4, "HSE06": 0.38}}], "other_atoms_within_4_Å": {"columns": "the atom (and its neighbours), its distance from the defect in Å, C_Q in MHz in the perfect film in r²SCAN, the same here in r²SCAN, LAK and HSE06, and η here in r²SCAN", "rows": ["O 101 (In2Ga, was In2GaZn) 1.57 3.82 3.64 3.47 3.81 0.27", "Ga 45 (4 O) 2.54 -16.2 22.6 23.0 23.4 0.54", "In 21 (5 O) 2.68 -165 104 104 112 0.88", "In 29 (6 O) 2.69 -125 95 94 101 1.00", "In 26 (6 O) 2.69 151 226 225 237 0.77", "O 94 (In2Ga) 2.76 5.49 5.43 5.05 5.70 0.59", "O 142 (In2GaZn) 2.84 2.63 2.77 2.58 2.91 0.16", "O 121 (In4) 3.09 2.44 2.38 2.19 2.53 0.91", "O 152 (InGaZn2) 3.17 2.61 3.11 2.98 3.15 0.56", "O 146 (In3Zn) 3.32 -1.67 1.99 1.92 1.98 0.71", "In 13 (5 O) 3.36 -211 -219 -217 -230 0.89", "O 114 (In3Zn) 3.38 2.32 2.14 2.10 2.14 0.53", "O 117 (In2Zn2) 3.40 -2.37 2.15 2.00 2.28 0.94", "Zn 59 (4 O) 3.56 17.5 17.3 17.6 17.7 0.84", "O 93 (In3Zn) 3.58 -2.95 -2.51 -2.33 -2.68 0.33", "O 147 (In2Zn2) 3.59 -1.80 -1.87 -1.78 -1.99 0.77", "O 95 (In3Zn) 3.81 1.38 -1.50 -1.34 -1.66 0.67", "Zn 69 (4 O) 3.88 16.7 18.2 18.6 18.5 0.60"]}, "run_times": ["r²SCAN ground state, with core levels and field gradients, in VASP, 2 runs (168 to 169 atoms): 646 to 803 s each on 16 vCPUs (AMD EPYC).", "LAK ground state, with core levels and field gradients, in VASP (169 atoms): 756 s on 16 vCPUs (Intel Xeon).", "HSE06 ground state, with core levels and field gradients, in VASP (169 atoms): 2,771 s on 16 vCPUs (AMD EPYC)."]}